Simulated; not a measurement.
{"formula": "CsAgFeF6", "space_group": "Pnma", "property": "Bader charges", "method": {"name": "r²SCAN+U (U = 2.5 eV on Fe), with Bader's analysis of the density", "program": "our DFT code", "known_error": "In our tests on over 100 crystals, our DFT code's and VASP's mean charges of an element differed by 0.01 e in the median, and by about 0.3 e at most, in perchlorates, where our DFT code's match a calculation with all the electrons."}, "notes": ["Sites are numbered by element in the order of the structure's list, and are given only where an element's atoms differ by 0.05 e or more.", "A Bader charge is not an oxidation state: in a salt it's usually smaller, and in an alloy it also counts how the atoms share the space.", "Our own script averages the atoms' charges, and gives any maximum of the density on a bond between two like atoms of a non-metal or metalloid to those atoms.", "The remaining notes are on the crystal's structure and ground state.", "r²SCAN+U can choose the wrong magnetic order, or give one to a crystal that really has none."], "caution": "The crystal's structure or ground state is in some doubt; see the notes after the results.", "structure": {"cell": {"a": 7.301, "b": 7.607, "c": 10.575}, "sites": [["Cs", "4c", 0.0213, 0.25, 0.3753], ["Ag", "4c", 0.1926, 0.25, 0.7449], ["Fe", "4a", 0, 0, 0], ["F", "4c", 0.0676, 0.25, 0.0093], ["F", "4c", 0.4387, 0.25, 0.8388], ["F", "8d", 0.124, 0.5134, 0.8387], ["F", "8d", 0.2256, 0.555, 0.0836]], "relaxed_in": "r²SCAN+U (U = 2.5 eV on Fe)", "starting_structure": "a measured one from the Crystallography Open Database"}, "values": {"mean_charges_e": {"Cs": 0.95, "Ag": 1.3, "Fe": 2.14, "F": -0.73}, "charges_of_unlike_sites_e": {"F1": -0.77, "F2": -0.62, "F3": -0.75, "F4": -0.75}, "mean_basin_volumes_Å3": {"Cs": 36.3, "Ag": 14.8, "Fe": 7.2, "F": 14.8}}, "ground_state": {"method": "r²SCAN+U", "program": "our DFT code", "energy_above_hull_meV_per_atom": 0, "magnetic_order": "antiferromagnetic"}, "notes_on_the_results": {"notes": ["The remaining notes are on the crystal's structure and ground state.", "In its magnetic order, a distortion strains the crystal by up to 0.4% and shifts atoms by up to 0.08 Å, which is averaged out in the structure that is given.", "The crystal has moments on Ag, which has no U, and in our tests on such compounds the gap in r²SCAN+U was typically a third of HSE06's."]}, "run_times": {"this_property": ["Our DFT code, r²SCAN+U single point with Bader charges (72 atoms, 36 k-points, spin-polarised): 5.7 min on 16 vCPUs (AMD EPYC)."]}}